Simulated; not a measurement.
{"film": "amorphous In–Ga–Zn oxide (In:Ga:Zn = 1:4:1)", "defect": "one added H", "series": "Added H atoms in amorphous In–Ga–Zn oxide (In:Ga:Zn = 1:4:1), from site to site", "method": "Plane-wave PAW DFT in our DFT code, at the one k-point (¼, ¼, ¼) and at the film's own fixed lattice. r²SCAN found the structures, with the middle of a smooth cutoff at 330 eV in the searches and then at 540 eV. HSE06, DD-PBE0 and HISS are single points at those structures, at 510 eV. DD-PBE0 has 1/ε∞ = 0.294 of exact exchange, by the film's calculated ε∞, and HISS is a double range-separated hybrid. An even number of electrons was relaxed without spin, and then tested for a lower magnetic state in r²SCAN, but in the hybrids only at saddles with a narrow gap. \"HSE06, relaxed\" is no single point, but has each structure converged again in HSE06. At each charge DFT relaxed starting structures about the site, and for a full shell that stayed there a learned potential proposed more. The lowest form at the site was taken, which needn't be the lowest in the cell. Where hops were searched, it then settled, step by step, into any lower minimum that it reaches with its electrons kept, either over less than 0.2 eV or, if that minimum is no hop away, by a way no higher than its lowest hop. Values are for the settled form unless they say otherwise. H was searched throughout one sphere, of radius 3.5 Å about an O, so its forms lie at different places. At +1 it's a hydroxyl. At −1 it was searched as H⁻ on metal, and separately as a hydroxyl beside two electrons that metals trap within 4.2 Å of the H, and a level takes the lower of those in each method unless it says otherwise. That second search mostly began by drawing two metals together as the O between them made way. It had no learned potential, hops or settling, so how fast its form arises is unknown, and charge 0 wasn't started from it. A hop moves an O or H by over 1.5 Å to another site, or changes what an H is bonded to. It keeps any trapped electrons at every minimum and saddle on its way, and in r²SCAN has a barrier back of at least 0.15 eV. Its barrier is r²SCAN's highest saddle over the start, with no zero-point energy or correction for images. Where it has several, those within 0.1 eV of that one were tested too, and some lower ones, as where its prefactor is large. Its rate adds the waiting time over any of them that lengthens the wait by a quarter or more in some method. An untested one may still be the slowest. A rate is along that one way, and counts no time in any minimum but the start. A hop's end may fall further. A single hop may be undone, so these aren't the activation energies of diffusion. Climbing-image nudged elastic bands (NEBs) ran towards the likeliest neighbouring minima. A saddle was sought at each hump, and any that converged was relaxed down both sides, until saddles, or NEBs with no hump, joined the two ends, or a few rounds had run. The lowest hops found are given, with each sort of end in turn. Rates are from harmonic transition-state theory with quantum modes and no thermal expansion, times Skodje and Truhlar's tunnelling factor for a parabolic barrier. A prefactor is one saddle's rate divided by exp(−barrier/kT), so it includes the zero-point energy, which the barrier leaves out. Every method's rate has r²SCAN's prefactor, in which any other mode within 15 cm⁻¹ of zero counts as 15. The modes are the whole cell's, at the lower cutoff. Structures and charges are r²SCAN's. In, Ga and Zn count as bonded to O within 2.65, 2.35 and 2.5 Å, and to H within 2.45, 2.2 and 2.25. A bond to O is broken or made if it passes that by 0.15 Å on both sides. Coordinates are in Å from the O, the vacant site, the H or the middle of two H.", "film's_making": "The film is modelled by 8 cubic, periodic and stoichiometric cells of 174 atoms, with no surface and no hydrogen of their own. A learned potential cooled each from a melt, at 10 K/ps from 1,900 to 700 K, at no pressure. r²SCAN relaxed the cells to zero pressure, though a cube keeps a shear stress of about 1 GPa, and aged them: it put a vacancy (neutral, and +2) or a proton at each O, or a hydride beside each metal atom, relaxed, undid that and relaxed again, and kept any form that was over 0.04 eV lower with no O–O or metal–metal bond. A wider search can still find lower ones. A sputtered or ALD film isn't made so, and its structure may differ.", "known_errors": "At 34 sites r²SCAN's search was repeated with twice the effort and another seed. Of their 50 lowest barriers, 37 stayed within 0.05 eV. The rest moved by a median of 24%, and three several-fold, mostly as the defect began in another form. At the full cutoff and with opposite finite differences, 12 hops' r²SCAN prefactors moved by 0.08 of a decade (root mean square; 20%), but the harmonic approximation itself wasn't tested. Converged again in cells eight times as large, in r²SCAN at the lower cutoff, 61 barriers moved by 0.10 eV (root mean square; 12% of their mean), and most where the defect rearranges the film widely. Nine more had saddles whose filled level lay over r²SCAN's conduction edge or within 0.3 eV of it, and at least four of those ionised. Even with their electrons kept at the defect, the nine fell by 25% on average (17% in HSE06 at those structures), and two by over 75%. At the same structures, 31 r²SCAN barriers differed in VASP by 0.05 eV (root mean square; 6%). Against the RPA at the same structures, 36 barriers of defects with H were on average 12% lower in r²SCAN, and 7 to 8% in HSE06 and DD-PBE0, while HISS's scattered by 12%. For 24 of bare vacancies, the root mean square difference was 5% in HSE06 and DD-PBE0, 10% in r²SCAN and 14% in HISS. ", "lab_check": "We found no measurement of single hops in a film, or of H⁻'s, so only H⁺'s long-range diffusion was tested. For H⁺ in crystalline In₂O₃, HSE06's diffusivity at 450 °C was 6 times the measured one, within our bar of 30 times, but its activation energy was 44% (0.21 eV) too high, which misses our bar of 25%. In amorphous InGaZnO₄, HSE06's diffusivity (a geometric mean of eight cells) was off from four measured ones by a factor of 12 (from the logarithms' root mean square), within the bar of 30, being about 12 times too low at 100 °C and 19 times too high at 400. Its activation energy was 54% (0.44 eV) over the slope through those four, which misses the bar of 25%, and the other methods' were 46 to 68% over. The search was widened after the first comparison, in which HSE06 had a factor of 14 and 61%. The four are from one study, by way of a later paper's figure, of films rich in H whose ratio we took to be 1:1:1, and don't lie on one line: deuterium's slope up to 200 °C is 0.89 eV, and H's from 300 °C is 1.29. In crystalline ZnO, where we set no bar as measured slopes disagree, HSE06's diffusivity at 300 °C was about 85 times two measured ones, which traps may lower. Models of films' anneals and transistors' drift that were built on like calculations have missed their tests against measurements.", "cell": {"atoms": "In12 Ga48 Zn12 O102", "side_Å": 12.89, "film's_density_g/cm³": 5.53}, "site": "cell 7, site 128, an O that was chosen at random, apart from its cell's others", "charges": [{"charge": "+1", "start": {"hydrogen_is": "a hydroxyl", "hydrogen": [{"nearest_O_Å": 0.964, "next_O_Å": 2.33, "between_those_O_Å": 2.98, "nearest_O's_metals": "Ga at 1.87 Å (5 O), Ga at 1.98 Å (5 O)", "Bader_charge_e": 0.59}]}, "search": "18 relaxations at neighbouring places, 30 NEBs and 35 saddles", "hops": [{"hop": "the proton moves to another O", "saddles_on_the_way": 2, "H_moves_Å": [2.3], "film's_change": {"furthest_move": "In by 0.97 Å", "move_over_0.5_Å": "1 In", "bonds_broken": "1 In–O", "bonds_made": "1 In–O"}, "saddle": {"its_unstable_mode_moves_most": "H", "hydrogen": [{"nearest_O_Å": 1.138, "next_O_Å": 1.29, "between_those_O_Å": 2.39, "nearest_O's_metals": "Ga at 1.94 Å (4 O), Ga at 1.99 Å (4 O), In at 2.24 Å (5 O)", "Bader_charge_e": 0.63}], "atoms_within_3.5_Å_of_the_moving_H_xyz": "H 0.00 0.00 0.00; O -0.14 -0.93 0.64; O 0.47 1.14 -0.40; Ga 1.21 0.13 1.65; Ga -2.04 -1.29 0.77; In 0.01 0.81 -2.49; O -1.60 -0.57 -2.16; O -2.90 0.23 0.17; Ga 1.18 2.73 0.31; In 1.20 -2.73 0.60; O 0.05 0.75 2.97; O 2.45 -1.26 1.44; O 2.40 1.50 1.50; Ga -2.92 0.76 -1.65; O -1.63 2.10 -2.21", "imaginary_wavenumber_cm⁻¹": 568}, "end": {"hydrogen_is": "a hydroxyl", "hydrogen": [{"nearest_O_Å": 0.979, "next_O_Å": 2.04, "between_those_O_Å": 2.92, "nearest_O's_metals": "Ga at 1.96 Å (4 O), Ga at 2.10 Å (5 O), In at 2.25 Å (5 O)", "Bader_charge_e": 0.6}]}, "end_over_the_start_eV": {"r²SCAN": 0.17, "HSE06": 0.2, "DD-PBE0": 0.23, "HISS": 0.27, "HSE06, relaxed": 0.2}, "barrier_eV": {"r²SCAN": 0.69, "HSE06": 0.71, "DD-PBE0": 0.76, "HISS": 0.81, "HSE06, relaxed": 0.71}, "barrier's_range_across_methods": {"eV": 0.12, "percent_of_their_mean": 16}, "zero-point_change_eV": -0.13, "rates": {"100 °C": {"prefactor_THz": 340.0, "log10_of_the_rate_per_second": {"r²SCAN": 5.2, "HSE06": 4.9, "DD-PBE0": 4.3, "HISS": 3.6, "HSE06, relaxed": 4.9}, "range_in_decades": 1.6, "H's_rate_over_D's": 3.5}, "250 °C": {"prefactor_THz": 110.0, "log10_of_the_rate_per_second": {"r²SCAN": 7.4, "HSE06": 7.2, "DD-PBE0": 6.8, "HISS": 6.2, "HSE06, relaxed": 7.2}, "range_in_decades": 1.1, "H's_rate_over_D's": 2.6}, "400 °C": {"prefactor_THz": 62.0, "log10_of_the_rate_per_second": {"r²SCAN": 8.6, "HSE06": 8.5, "DD-PBE0": 8.1, "HISS": 7.7, "HSE06, relaxed": 8.4}, "range_in_decades": 0.9, "H's_rate_over_D's": 2.1}}}, {"hop": "the proton moves to another O", "saddles_on_the_way": 2, "H_moves_Å": [3.57], "film's_change": {"furthest_move": "In by 1.18 Å", "move_over_0.5_Å": "1 In", "bonds_broken": "1 In–O and 1 Zn–O", "bonds_made": "1 In–O"}, "saddle": {"its_unstable_mode_moves_most": "H", "hydrogen": [{"nearest_O_Å": 1.092, "next_O_Å": 1.48, "between_those_O_Å": 2.53, "nearest_O's_metals": "Ga at 1.94 Å (5 O), Ga at 2.10 Å (5 O), In at 2.20 Å (5 O)", "Bader_charge_e": 0.64}], "atoms_within_3.5_Å_of_the_moving_H_xyz": "H 0.00 0.00 0.00; O 0.15 0.04 -1.08; O -0.62 -0.25 1.32; In -1.86 -0.81 -1.40; Ga 1.17 -1.46 -1.77; Ga -0.20 1.30 2.22; Ga 0.39 1.70 -2.34; O 1.05 2.48 1.60; O 1.70 -2.64 -0.46; O -3.12 0.48 -0.36; Ga -0.30 -1.35 2.88; O -0.58 -2.24 -2.21; O -1.23 2.48 -1.81; O -1.66 2.46 1.47; O 2.20 1.83 -1.87; O 0.99 -0.01 3.32", "imaginary_wavenumber_cm⁻¹": 282}, "end": {"hydrogen_is": "a hydroxyl", "hydrogen": [{"nearest_O_Å": 0.982, "next_O_Å": 2.16, "between_those_O_Å": 3.08, "nearest_O's_metals": "Ga at 1.97 Å (5 O), Ga at 2.09 Å (5 O), In at 2.31 Å (5 O)", "Bader_charge_e": 0.63}]}, "end_over_the_start_eV": {"r²SCAN": 0.02, "HSE06": 0.03, "DD-PBE0": 0.05, "HISS": 0.05, "HSE06, relaxed": 0.03}, "barrier_eV": {"r²SCAN": 0.89, "HSE06": 0.95, "DD-PBE0": 1.01, "HISS": 1.11, "HSE06, relaxed": 0.95}, "barrier's_range_across_methods": {"eV": 0.22, "percent_of_their_mean": 22}, "zero-point_change_eV": -0.12, "rates": {"100 °C": {"prefactor_THz": 470.0, "log10_of_the_rate_per_second": {"r²SCAN": 2.6, "HSE06": 1.8, "DD-PBE0": 1.1, "HISS": -0.4, "HSE06, relaxed": 1.8}, "range_in_decades": 3.0, "H's_rate_over_D's": 2.4}, "250 °C": {"prefactor_THz": 180.0, "log10_of_the_rate_per_second": {"r²SCAN": 5.6, "HSE06": 5.1, "DD-PBE0": 4.6, "HISS": 3.5, "HSE06, relaxed": 5.1}, "range_in_decades": 2.1, "H's_rate_over_D's": 2.0}, "400 °C": {"prefactor_THz": 110.0, "log10_of_the_rate_per_second": {"r²SCAN": 7.3, "HSE06": 6.9, "DD-PBE0": 6.5, "HISS": 5.7, "HSE06, relaxed": 6.9}, "range_in_decades": 1.7, "H's_rate_over_D's": 1.7}}}, {"hop": "the proton moves to another O", "saddles_on_the_way": 1, "H_moves_Å": [1.43], "film's_change": {"furthest_move": "In by 1.08 Å", "move_over_0.5_Å": "1 In", "bonds_broken": "1 In–O", "bonds_made": "1 In–O"}, "saddle": {"its_unstable_mode_moves_most": "H", "hydrogen": [{"nearest_O_Å": 1.249, "next_O_Å": 1.31, "between_those_O_Å": 2.56, "nearest_O's_metals": "Ga at 1.94 Å (4 O), Ga at 2.01 Å (5 O), Ga at 2.22 Å (6 O)", "Bader_charge_e": 0.6}], "atoms_within_3.5_Å_of_the_moving_H_xyz": "H 0.00 0.00 0.00; O -1.16 -0.46 0.08; O 1.25 0.34 -0.23; Ga -0.71 -2.25 0.66; O 1.10 -2.13 0.64; Ga -1.70 -0.08 -1.82; Ga 2.21 -0.77 1.24; O -0.40 1.22 -2.34; O -1.01 1.76 1.73; In 1.21 -0.16 -2.47; O -0.45 -1.47 -2.30; Ga -0.86 2.64 -0.99; Ga -2.59 0.84 1.18; Ga 2.29 1.91 0.29; O 1.21 -0.18 2.79; O -2.51 1.58 -0.97; Ga 0.40 1.50 2.87; O 0.96 3.18 -0.51", "imaginary_wavenumber_cm⁻¹": 1275}, "end": {"hydrogen_is": "a hydroxyl", "hydrogen": [{"nearest_O_Å": 0.984, "next_O_Å": 2.22, "between_those_O_Å": 3.14, "nearest_O's_metals": "Ga at 1.97 Å (4 O), Ga at 2.12 Å (5 O), Ga at 2.20 Å (6 O)", "Bader_charge_e": 0.6}]}, "end_over_the_start_eV": {"r²SCAN": 0.59, "HSE06": 0.61, "DD-PBE0": 0.63, "HISS": 0.66, "HSE06, relaxed": 0.61}, "barrier_eV": {"r²SCAN": 0.99, "HSE06": 1.07, "DD-PBE0": 1.13, "HISS": 1.22, "HSE06, relaxed": 1.07}, "barrier's_range_across_methods": {"eV": 0.23, "percent_of_their_mean": 21}, "zero-point_change_eV": -0.14, "rates": {"100 °C": {"prefactor_THz": 1100.0, "log10_of_the_rate_per_second": {"r²SCAN": 1.6, "HSE06": 0.5, "DD-PBE0": -0.2, "HISS": -1.5, "HSE06, relaxed": 0.5}, "range_in_decades": 3.1, "H's_rate_over_D's": 7.0}, "250 °C": {"prefactor_THz": 190.0, "log10_of_the_rate_per_second": {"r²SCAN": 4.7, "HSE06": 3.9, "DD-PBE0": 3.4, "HISS": 2.5, "HSE06, relaxed": 3.9}, "range_in_decades": 2.2, "H's_rate_over_D's": 3.6}, "400 °C": {"prefactor_THz": 81.0, "log10_of_the_rate_per_second": {"r²SCAN": 6.5, "HSE06": 5.9, "DD-PBE0": 5.5, "HISS": 4.8, "HSE06, relaxed": 5.9}, "range_in_decades": 1.7, "H's_rate_over_D's": 2.7}}}]}, {"charge": "−1", "start": {"hydrogen_is": "H on metal", "hydrogen": [{"nearest_O_Å": 2.483, "its_metals": "Zn at 1.64 Å (3 O), Ga at 1.83 Å (5 O)", "Bader_charge_e": -0.48}]}, "search": "22 relaxations at neighbouring places, 17 NEBs and 21 saddles", "ionising": "It can give electrons to the conduction band, as it becomes a hydroxyl. In r²SCAN the lowest such way found has its top 1.93 eV over the start. That is only an upper bound, and has no rate, since the band lies well over its true edge at this k-point.", "hops": [{"hop": "H moves among the metals", "saddles_on_the_way": 3, "H_moves_Å": [3.62], "film's_change": {"furthest_move": "Ga by 1.19 Å", "move_over_0.5_Å": "2 Ga and 1 Zn", "bonds_broken": "2 Ga–O", "bonds_made": "3 Ga–O and 1 Zn–O"}, "saddle": {"its_unstable_mode_moves_most": "H", "hydrogen": [{"nearest_O_Å": 2.137, "its_metals": "Zn at 1.52 Å (3 O), In at 2.40 Å (5 O)", "Bader_charge_e": -0.35}], "atoms_within_3.5_Å_of_the_moving_H_xyz": "H 0.00 0.00 0.00; Zn -0.42 -0.42 -1.39; O 0.33 -1.27 1.68; In 1.80 0.25 1.57; O -0.37 1.57 -1.95; Ga 0.68 -2.68 0.45; O -2.22 1.69 0.44; O 0.98 -2.30 -1.35; O 0.78 1.96 2.13; O 2.97 -0.59 0.12; Ga -1.46 -1.88 2.10; Ga -2.07 2.11 -1.37; O 2.14 2.37 -0.95; O -1.27 -1.05 -2.91; O -1.06 -3.22 0.63; O -2.18 -0.20 2.67", "imaginary_wavenumber_cm⁻¹": 143}, "end": {"hydrogen_is": "H on metal", "hydrogen": [{"nearest_O_Å": 2.365, "its_metals": "Zn at 1.69 Å (4 O), In at 1.90 Å (4 O)", "Bader_charge_e": -0.41}]}, "end_over_the_start_eV": {"r²SCAN": 1.15, "HSE06": 1.2, "DD-PBE0": 1.24, "HISS": 1.38, "HSE06, relaxed": 1.19}, "barrier_eV": {"r²SCAN": 1.42, "HSE06": 1.48, "DD-PBE0": 1.52, "HISS": 1.62, "HSE06, relaxed": 1.47}, "barrier's_range_across_methods": {"eV": 0.2, "percent_of_their_mean": 13}, "zero-point_change_eV": -0.04, "rates": {"100 °C": {"prefactor_THz": 5.6, "log10_of_the_rate_per_second": {"r²SCAN": -6.4, "HSE06": -7.2, "DD-PBE0": -7.8, "HISS": -9.1, "HSE06, relaxed": -7.1}, "range_in_decades": 2.7, "H's_rate_over_D's": 1.2}, "250 °C": {"prefactor_THz": 4.9, "log10_of_the_rate_per_second": {"r²SCAN": -1.0, "HSE06": -1.5, "DD-PBE0": -1.9, "HISS": -2.9, "HSE06, relaxed": -1.4}, "range_in_decades": 1.9, "H's_rate_over_D's": 1.2}, "400 °C": {"prefactor_THz": 4.7, "log10_of_the_rate_per_second": {"r²SCAN": 2.0, "HSE06": 1.6, "DD-PBE0": 1.3, "HISS": 0.6, "HSE06, relaxed": 1.7}, "range_in_decades": 1.5, "H's_rate_over_D's": 1.1}}}, {"hop": "from H on metal to a hydroxyl", "saddles_on_the_way": 3, "H_moves_Å": [2.54], "film's_change": {"furthest_move": "Zn by 0.82 Å", "move_over_0.5_Å": "2 Zn and 2 Ga", "bonds_broken": "2 Ga–O and 1 Zn–O", "bonds_made": "1 In–O, 3 Ga–O and 2 Zn–O"}, "saddle": {"its_unstable_mode_moves_most": "H", "hydrogen": [{"nearest_O_Å": 1.23, "next_O_Å": 2.75, "between_those_O_Å": 2.69, "nearest_O's_metals": "Ga at 1.94 Å (4 O), Ga at 2.09 Å (5 O), In at 2.18 Å (5 O)", "Bader_charge_e": 0.15}], "atoms_within_3.5_Å_of_the_moving_H_xyz": "H 0.00 0.00 0.00; O 0.82 -0.39 0.83; Zn -0.65 0.02 -1.58; Ga -0.94 -1.23 1.57; Ga 1.25 -2.08 -0.01; O -0.44 -2.70 0.28; O -1.68 0.38 2.28; O 0.14 1.95 -2.09; O 1.54 -1.76 -1.80; In 2.54 0.89 1.21; O -1.78 2.41 0.08; Ga -2.78 1.31 1.11; O 1.35 2.55 1.72", "imaginary_wavenumber_cm⁻¹": 1103}, "end": {"hydrogen_is": "a hydroxyl", "hydrogen": [{"nearest_O_Å": 0.98, "next_O_Å": 2.03, "between_those_O_Å": 3.01, "nearest_O's_metals": "Ga at 1.97 Å (4 O), In at 2.17 Å (5 O)", "Bader_charge_e": 0.59}], "trapped_electrons": {"of_the_highest_filled_level": "Zn with 4 O has 24% (and gains 0.58 e), Ga with 4 O has 19% (and gains 0.53 e)", "closest_of_those_metals": "Zn–Ga at 2.57 Å, against 3.47 in the perfect film"}}, "end_over_the_start_eV": {"r²SCAN": 1.37, "HSE06": 1.45, "DD-PBE0": 1.55, "HISS": 1.84, "HSE06, relaxed": 1.44}, "barrier_eV": {"r²SCAN": 1.88, "HSE06": 2.05, "DD-PBE0": 2.17, "HISS": 2.49, "HSE06, relaxed": 2.02}, "barrier's_range_across_methods": {"eV": 0.61, "percent_of_their_mean": 29}, "zero-point_change_eV": -0.12, "rates": {"100 °C": {"prefactor_THz": 1000.0, "log10_of_the_rate_per_second": {"HSE06": -12.6, "DD-PBE0": -14.3, "HISS": -18.6, "HSE06, relaxed": -12.3}, "range_in_decades": 6.3, "H's_rate_over_D's": 3.5}, "250 °C": {"prefactor_THz": 330.0, "log10_of_the_rate_per_second": {"HSE06": -5.2, "DD-PBE0": -6.4, "HISS": -9.5, "HSE06, relaxed": -5.0}, "range_in_decades": 4.5, "H's_rate_over_D's": 2.2}, "400 °C": {"prefactor_THz": 200.0, "log10_of_the_rate_per_second": {"HSE06": -1.0, "DD-PBE0": -2.0, "HISS": -4.3, "HSE06, relaxed": -0.8}, "range_in_decades": 3.5, "H's_rate_over_D's": 1.8}}, "notes": ["At the saddle, in r²SCAN, the highest filled level lies over the conduction edge or within 0.3 eV of it, so in a larger cell the band may take its electrons."]}]}], "note_on_the_runs": "A run of rough relaxations has up to four, with the time of all and the steps of the longest.", "run_times": ["rough r²SCAN relaxations of a search, in our DFT code, 11 runs (175 atoms): 105 to 483 s each on 8 vCPUs (AMD EPYC).", "rough r²SCAN bands, with their saddles and descents, in our DFT code, 47 runs (175 atoms): 106 to 5,841 s each on 8 vCPUs (AMD EPYC, Intel Xeon).", "r²SCAN saddle search and single point, in our DFT code, 6 runs (175 atoms): 204 to 671 s each on 8 vCPUs (AMD EPYC, Intel Xeon).", "single points in HSE06, DD-PBE0, HISS, with the search for lower states, in our DFT code, 5 runs (175 atoms): 786 to 1,415 s each on 16 vCPUs (AMD EPYC, Intel Xeon).", "HSE06 saddle search and single point, in our DFT code, 4 runs (175 atoms): 35 to 38 s each on one H100.", "r²SCAN relaxation and single point, in our DFT code, 5 runs (175 atoms): 171 to 229 s each on 8 vCPUs (AMD EPYC, Intel Xeon).", "HSE06 relaxation and single point, in our DFT code, 3 runs (175 atoms): 475 to 523 s each on 16 vCPUs (AMD EPYC).", "the whole cell's rough r²SCAN force constants, by finite differences, in our DFT code, 7 runs (175 atoms): 191 to 230 s each on one H100.", "single points in HSE06, DD-PBE0, HISS, with the search for lower states, in our DFT code, 5 runs (175 atoms): 51 to 125 s each on one H100.", "HSE06 relaxation and single point, in our DFT code, 2 runs (175 atoms): 25 to 29 s each on one H100.", "HSE06 saddle search and single point, in our DFT code (175 atoms): 2,333 s on 16 vCPUs (AMD EPYC)."]}